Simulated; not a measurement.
{"formula": "Zr2Ta3Si4", "space_group": "P2_1/c", "property": "electric field gradients and quadrupole couplings", "method": {"name": "r²SCAN", "program": "dft", "known_error": "In our tests on 74 crystals, 83 quadrupole couplings of various elements lay typically 10% from the measured ones, and within 25% four times in five, though small ones can be far off."}, "notes": ["The gradients are for atoms at rest. Vzz is the tensor's principal value of largest size. A coupling is the size of eQVzz/h, for the isotope's tabulated quadrupole moment Q (Stone, IAEA, INDC(NDS)-0833, 2021). A site's number counts its element's sites in the structure's order.", "Spin–orbit coupling is left out, which can move the gradients at and beside Ta. In our tests it moved some heavy elements' by next to nothing, and Bi's in Bi₂Se₃ by over half."], "caution": "Some of these results are doubtful; see the notes after them.", "structure": {"cell": {"a": 6.853, "b": 6.851, "c": 6.703, "beta": 109.27}, "sites": [["Zr", "4e", 0.3115, 0.1708, 0.4386], ["Ta", "2a", 0, 0, 0], ["Ta", "4e", 0.2481, 0.6767, 0.2537], ["Si", "4e", 0.0093, 0.1258, 0.629], ["Si", "4e", 0.4236, 0.5348, 0.6433]], "relaxed_in": "r²SCAN", "starting_structure": "a calculated one from the Alexandria database"}, "values": {"sites": {"Zr": {"Vzz_1e21_V_per_m2": 2.34, "asymmetry": 0.74, "isotope": "91Zr", "quadrupole_coupling_size_MHz": 9.98, "highest_NQR_line_MHz": 2.75}, "Ta1": {"Vzz_1e21_V_per_m2": 13.5, "asymmetry": 0.22, "Vzz_axis": "at 90° to its shortest bond (to Si)", "isotope": "181Ta", "quadrupole_coupling_size_MHz": 1037, "highest_NQR_line_MHz": 221}, "Ta2": {"Vzz_1e21_V_per_m2": 10.0, "asymmetry": 0.71, "Vzz_axis": "at 42° to its shortest bond (to Si)", "isotope": "181Ta", "quadrupole_coupling_size_MHz": 766, "highest_NQR_line_MHz": 155}, "Si1": {"Vzz_1e21_V_per_m2": 2.51, "asymmetry": 0.73}, "Si2": {"Vzz_1e21_V_per_m2": -2.97, "asymmetry": 0.57}}}, "ground_state": {"method": "r²SCAN", "program": "dft", "energy_above_hull_meV_per_atom": 0, "magnetic_order": "none"}, "notes_on_the_results": {"notes": ["By Löwdin's projections, Ta1's d orbitals hold 4.19 electrons, and dxy + dx²−y² − (dxz + dyz)/2 − dz² is +0.02, with z along the axis of Vzz; Ta2's d orbitals hold 4.34 electrons, and dxy + dx²−y² − (dxz + dyz)/2 − dz² is +0.06, with z along the axis of Vzz. These counts move charge from anions to cations, so they compare only between sites with like neighbours, and to about 0.03 electron. A positive imbalance makes Vzz more positive, but uneven p orbitals, which aren't counted, often outweigh it.", "At Zr, Si1 and Si2, a coarser mesh of k-points may change the gradient by up to a quarter, or by 0.04 × 10²¹ V/m² where it is small."]}, "run_times": {"this_property": ["r²SCAN single point with electric field gradients, 2 runs (18 atoms): 15 s (336 k-points) and 25 s (640 k-points) on 16 vCPUs (AMD EPYC).", "r²SCAN single point (18 atoms, 336 k-points): 21 s on 16 vCPUs (AMD EPYC).", "Together these used 16 vCPU-minutes."]}}